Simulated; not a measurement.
{"formula": "NaInGe2O6", "space_group": "C2/c", "property": "lattice thermal conductivity", "of": {"temperature_K": 600}, "method": {"name": "the phonons' Boltzmann equation with three-phonon, four-phonon and isotope scattering, and wave-like tunnelling between branches, on forces from r²SCAN", "program": "The DFT code, phono3py 4.13 and FourPhonon 1.3, with our own scripts for the force constants", "known_error": "In our test of r²SCAN near 300 K on 7 crystals with such strongly damped phonons, it was typically a factor of 1.4 from the measured value, and mostly too low."}, "notes": ["The conductivity is a mean over directions, for the perfect lattice as it is at 0 K, whether or not that survives to this temperature.", "The force constants were fitted to the forces in 70 randomly displaced supercells, with Born charges found by perturbation theory with r²SCAN.", "The strongest bonds set the cubic forces' share, which says little of a loosely held atom.", "The carriers' medians are weighted by the heat that each mode carries, and that of the free path needn't be the product of the other two. These medians follow whichever modes still carry the heat, so more scattering can raise them.", "Branches are counted from the lowest at each wavevector.", "The phonons' mesh has 350 wavevectors, and a listed mode's share of the heat is that of all its equivalent wavevectors together. The modes nearest Γ also stand for the longer waves that the mesh misses, so their shares, and those of the lowest frequencies, depend on the mesh. The four-phonon rates are sampled at random, so the lifetime and share of a mode that is scattered mostly that way can be far off.", "Tunnelling between branches is in the conductivity, and is left out of the shares of the heat and of the medians.", "An element's sites are numbered in the order in which the structure lists them.", "Wavevectors q are in the reciprocal axes of the conventional cell.", "The remaining notes are on the crystal's structure and ground state.", "The gap in r²SCAN is typically 20 to 30% too narrow, by our tests."], "caution": "Some of these results are doubtful; see the notes after them.", "structure": {"cell": {"a": 10.258, "b": 9.156, "c": 5.605, "beta": 107.2}, "sites": [["Na", "4e", 0, 0.1956, 0.25], ["In", "4e", 0, 0.6006, 0.25], ["Ge", "8f", 0.2089, 0.091, 0.7539], ["O", "8f", 0.1124, 0.4169, 0.1435], ["O", "8f", 0.1403, 0.0206, 0.9856], ["O", "8f", 0.1426, 0.2613, 0.6645]], "relaxed_in": "r²SCAN", "starting_structure": "a measured one from the Crystallography Open Database"}, "values": {"conductivity_W_per_m_K": 1.9, "conductivity_by_axis_W_per_m_K": {"a": 1.6, "b": 1.7, "c": 2.5}, "principal_conductivities_W_per_m_K": [1.5, 1.7, 2.5], "isotopically_pure_conductivity_W_per_m_K": 1.9, "conductivity_in_100_nm_grains_W_per_m_K": 1.7, "conductivity_by_axis_within_one_100_nm_grain_W_per_m_K": {"a": 1.4, "b": 1.5, "c": 2.3}, "frequency_below_which_heat_is_carried_in_100_nm_grains_cm-1": {"50%": 62, "90%": 263}, "percent_of_heat_by_the_lowest_three_branches_in_100_nm_grains": 67, "lattice_thermal_diffusivity_mm2_per_s": 0.63, "isochoric_heat_capacity_MJ_per_m3_K": 3.02, "heat_carriers": {"median_free_path_nm": 9.5, "median_speed_km_per_s": 2.8, "median_lifetime_ps": 3.1, "percent_of_heat_capacity_that_carries_half_the_heat": 0.58}, "frequency_below_which_heat_is_carried_cm-1": {"50%": 54, "90%": 227}, "percent_of_heat_by_frequency_cm-1": {"0 to 50": 42, "50 to 100": 32, "100 to 150": 9, "150 to 200": 5, "200 to 250": 3, "250 to 300": 2, "300 to 350": 1, "350 to 400": 1, "400 to 450": 1, "over 450": 4}, "percent_of_heat_by_branch": {"1": 24, "2": 28, "3": 20, "4": 2, "5": 2, "6": 1, "7 to 60": 24}, "modes_that_carry_the_most_heat": [{"branch": 3, "at": "q = (1/5, 0, 0)", "equivalent_wavevectors": 2, "frequency_cm-1": 39, "speed_km_per_s": 5.5, "lifetime_ps": 8.8, "percent_of_heat": 3.1}, {"branch": 2, "at": "q = (0, 1/5, 0)", "equivalent_wavevectors": 2, "frequency_cm-1": 25, "speed_km_per_s": 3.4, "lifetime_ps": 18, "percent_of_heat": 2.7}, {"branch": 3, "at": "q = (0, 0, 1/7)", "equivalent_wavevectors": 2, "frequency_cm-1": 54, "speed_km_per_s": 5.6, "lifetime_ps": 5.1, "percent_of_heat": 2.5}, {"branch": 1, "at": "q = (1/5, 0, 0)", "equivalent_wavevectors": 2, "frequency_cm-1": 19, "speed_km_per_s": 3.4, "lifetime_ps": 18, "percent_of_heat": 2.4}, {"branch": 1, "at": "q = (1/5, 1/5, 0)", "equivalent_wavevectors": 4, "frequency_cm-1": 27, "speed_km_per_s": 2.6, "lifetime_ps": 14, "percent_of_heat": 2.2}, {"branch": 3, "at": "q = (0, 1/5, 0)", "equivalent_wavevectors": 2, "frequency_cm-1": 35, "speed_km_per_s": 4.8, "lifetime_ps": 7.2, "percent_of_heat": 2.1}, {"branch": 3, "at": "q = (0, 1/5, 1/7)", "equivalent_wavevectors": 4, "frequency_cm-1": 62, "speed_km_per_s": 5.0, "lifetime_ps": 3.5, "percent_of_heat": 2.1}, {"branch": 1, "at": "q = (0, 1/5, 0)", "equivalent_wavevectors": 2, "frequency_cm-1": 20, "speed_km_per_s": 2.5, "lifetime_ps": 25, "percent_of_heat": 2.1}], "heat_capacity_weighted_anharmonic_linewidth_percent_of_frequency": 7.3, "cubic_forces_at_classical_thermal_displacements_percent_of_harmonic": 22, "four_phonon_percent_of_heat_carrying_phonons_scattering": 26, "tunnelling_percent_of_conductivity": 34}, "ground_state": {"method": "r²SCAN", "program": "dft", "energy_above_hull_meV_per_atom": 0, "magnetic_order": "none"}, "notes_on_the_results": {"notes": ["The direction of the lowest principal value lies 5° from the normal to b and c.", "The conductivity would be 27% higher without four-phonon scattering, and unchanged in the relaxation-time approximation.", "Our own correction for the longest sound waves, which phono3py's mesh samples poorly, gives 11% of the conductivity.", "The grains' walls are taken to scatter every phonon. The conductivity in grains includes 0.65 W/(m K) of tunnelling, which was calculated again with the walls' scattering added to the modes' widths. The values by axis within one grain include tunnelling.", "Tunnelling isn't calculated again for the mean values without four-phonon scattering and with one isotope of each element, but is held at 0.65 W/(m K).", "By the fitted force constants, the lowest optical mode at Γ is 84 cm⁻¹, with 51% of its kinetic energy on O (45% on O2) and 49% on Ge; and the lowest mode of the waves that double the cell, at the zone-boundary point q = (1, 0, 0), is 41 cm⁻¹, with 45% of its kinetic energy on O (34% on O2), 26% on Ge, 18% on In and 10% on Na. A mode can be low because its atoms are heavy, so these shares needn't show which atom is held most loosely.", "At 600 K its phonons are strongly damped. Heat then also shifts their frequencies, which is left out, and can change the value by a third or more.", "A separate calculation of its harmonic spectrum, by frozen waves, found no imaginary mode at its own wavevectors."]}, "run_times": {"this_property": ["Drawing of randomly displaced supercells: 3 s on 4 vCPUs (AMD EPYC).", "r²SCAN single point, 70 runs: from 6 s (60 atoms, 6 k-points) to 25 s (100 atoms, 2×2×2 k-mesh) on 16 vCPUs, summing to 14 min.", "r²SCAN single point, 4 runs (60 atoms, 4 k-points): 17 to 19 s each on 4 vCPUs (AMD EPYC), summing to 72 s.", "r²SCAN DFPT permittivity and Born charges with their ground state (20 atoms, 36 k-points, further k-points of its own for the field's response): 23 s on 16 vCPUs (AMD EPYC).", "phono3py and FourPhonon, phonon Boltzmann transport with three-phonon scattering and randomly sampled four-phonon processes, after a fit of force constants to given forces (20 atoms, 350 three-phonon q-points): 5.0 min on 16 vCPUs (Intel Xeon).", "Together these used 5.2 vCPU-hours."]}}